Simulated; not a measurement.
{"formula": "SrAgAl3", "space_group": "I4mm", "property": "optical response and colour of a metal", "method": {"name": "r²SCAN", "program": "dft", "known_error": "In our tests on 21 metals, its reflectance near 633 nm missed the measured one by 4 percentage points in the median, but by 19 to 28 in copper, TiN and AuAl₂, and in an earlier test by 38 in VN."}, "notes": ["The spectrum is that of independent particles, without local fields or spin–orbit coupling. The free electrons' damping isn't calculated, but taken as 0.1 eV. The transitions between bands are smeared by 0.1 eV, and their lifetimes, which would smooth peaks and dips, are left out.", "A reflectance is a flat surface's at normal incidence, and the colour is that of its mirror reflection in daylight. They and ε are means over polarisations. The film is free-standing and has that mean ε, and the sunlight is AM1.5G. The sphere is far smaller than the wavelength, and a value for a range is a mean over photon energy. The dip is the lowest clear local minimum from 390 to 750 nm, and its place is only rough.", "r²SCAN puts the filled d bands of Ag too high, so any transitions from them begin too low, in a true metal by some tenths of an eV.", "The lowest plasmon is taken as the first energy at which ε₁ rises through zero with an ε₂ under 2, or under 5 if that zero is sharp. The strongest peak of energy loss can lie far higher. Over 8 eV ε₁ often grazes zero, so the plasmon can be many eV wide, and another zero could have counted. Its energy hasn't been tested against measurement."], "values": {"unscreened_plasma_energy_of_free_electrons_eV": 5.46, "least_unscreened_plasma_energy_over_polarisations_eV": 5.27, "polarisation_of_plasmon_and_onset": "none, as they are those of the mean ε", "lowest_plasmon_eV": 12.31, "interband_onset_eV": null, "reflectance_percent": {"450 nm": 55, "550 nm": 58, "633 nm": 59, "650 nm": 58}, "permittivity_at_633_nm": {"ε1": -6.2, "ε2": 22}, "dip_in_reflectance": {"wavelength_nm": 490, "reflectance_percent": 48}, "interband_ε2": {"0.5 eV": 26, "0.75 eV": 18, "1 eV": 19, "1.25 eV": 25, "1.5 eV": 20, "2 eV": 21, "3 eV": 17, "5 eV": 4.1}, "plasmonic_quality_−ε1/ε2_at_633_nm": 0.28, "colour_CIELAB": {"L*": 80, "a*": 3, "b*": 3, "C*": 5}, "sunlight_absorbed_by_an_opaque_piece_percent": 39, "daylight_through_a_10_nm_film_percent": 26, "width_of_hyperbolic_range_eV": 0.0, "absorption_of_a_small_sphere_in_water_um2_per_um3": {"400 to 700 nm": 14, "700 to 1350 nm": 6.8}, "mean_interband_ε2_from_800_to_2500_nm": 21}, "structure": {"cell": {"a": 4.326, "c": 11.644}, "sites": [["Sr", "2a", 0, 0, 0], ["Ag", "2a", 0, 0, 0.3854], ["Al", "2a", 0, 0, 0.6129], ["Al", "4b", 0, 0.5, 0.2515]], "relaxed_in": "r²SCAN", "starting_structure": "a calculated one from the Materials Project"}, "ground_state": {"method": "r²SCAN", "program": "dft", "energy_above_hull_meV_per_atom": 0, "magnetic_order": "none"}, "notes_on_the_results": {"notes": ["The free electrons' plasma energy is 5.46 eV (5.6 across c and 5.3 along c). The mean ε₁ first rises through zero at 1.59 eV, but with an ε₂ of 21 that is too damped to count as a plasmon. The lowest zero that is sharp, or has little loss, is the plasmon at 12.31 eV.", "Up to 8 eV, the mean ε₂ of the transitions between bands has local peaks of 25 at 1.3 eV and 18 at 2.8 eV. It is already over 1 at 0.3 eV, the lowest energy that is looked at, so no onset is given. A clear window, in which it stays under 1 just above the plasmon, is looked for only where the plasmon lies under 5 eV.", "At 633 nm, by axis, ε is −13 + 27i across c and 6.6 + 14i along c. Depending on the polarisation, it reflects 68% across c and 42% along c, a contrast of 26 points.", "Between 0.5 and 5 eV, a small sphere of it in water absorbs with its most prominent peak at 2.44 eV, where its cross-section for each volume is 19 μm² per μm³ and ε is −3.5 + 12i for the polarisation that absorbs most. By 5 eV that cross-section has risen further, to 127. The sphere's plasmon needs ε₁ near −3.5 and a small ε₂.", "From 1.71 eV to 2.57 eV, ε₁ is negative for one polarisation and positive for another, and that is the widest of several such stretches. But to count as hyperbolic it has to be larger in size than ε₂ in both, and no such range is 0.05 eV wide. Within that stretch it comes nearest at 1.96 eV, where ε is −13 + 27i across c and 6.6 + 14i along c."]}, "run_times": {"this_property": ["r²SCAN single point with independent-particle optics (5 atoms, 576 k-points, 37 empty bands): 6.6 min on 4 vCPUs (AMD EPYC)."]}}